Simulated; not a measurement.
{"formula": "Ba3Co2Sn7", "space_group": "Cmmm", "property": "magnetic ground state among collinear orders", "method": {"name": "r²SCAN", "program": "dft", "known_error": "On metals of V to Ni other than oxides and halides in our tests, it told rightly whether a magnet has a net moment or is an antiferromagnet in 82 of 96, made strong magnets' net moments 14% too large on average, and gave moments to 13 of 22 that have no magnetic order. Its competing phases and elements may have used any of our builds. Put on one zero, their energies agreed within 0.13 meV per atom in nine of ten, but about one magnetic run in fifty ended in another state."}, "notes": ["The moments are spins alone, and a site's is that within a sphere whose radius is about 0.4 of its atom's shortest bond.", "The values with spin–orbit coupling rest on a further run, with no atom moved and the spins started along c. All the others leave it out.", "r²SCAN puts the magnetic metals Cr, Fe and Co too low in energy beside many of their compounds, so one that has been made can seem unstable, most of all where that element is among its competing phases. r²SCAN puts grey tin, the reference for Sn, about 0.1 eV per atom too far below white tin, the metal (against the real difference in Mehl et al., arXiv:2010.07168). So a metal's formation energy can be about 0.1 eV too high for each Sn atom, as our fit to measured intermetallics also finds, with a wide scatter. That changes its energy above the hull only where elemental Sn is a competing phase.", "Plain r²SCAN's moments in the antiferromagnetic metals that we tested were about right where the measured ones are large, but 1 to 2 μB too high where those are about 2 μB or less. Plain r²SCAN also gives moments, small or large, to many metals that have no magnetic order."], "caution": "Some of these results are doubtful; see the notes after them.", "values": {"magnetic_order": "antiferromagnetic", "kind_of_order_is_decided_in_this_method": true, "net_moment_μB_per_formula_unit": 0.0, "site_moments_μB": {"Co": [1.51, -1.51]}, "with_spin_orbit": {"sizes_of_spin_moments_μB": {"Co": 1.51}}, "without_it_on_the_same_k_points": {"sizes_of_spin_moments_μB": {"Co": 1.51}}, "list_of_orders": [{"order": "the ground state's order (spins opposed in all of the Co–Co pairs at 4.78 Å, none at 4.93 Å, all at 7.22 Å and half at 7.39 Å)", "energy_meV_per_magnetic_atom": -22}, {"order": "spins opposed in all of the Co–Co pairs at 4.78 Å, none at 4.93 Å, none at 7.22 Å and half at 7.39 Å", "energy_meV_per_magnetic_atom": -20}, {"order": "parallel spins", "energy_meV_per_magnetic_atom": 0}, {"order": "spins opposed in none of the Co–Co pairs at 4.78 Å, none at 4.93 Å, none at 7.22 Å and all at 7.39 Å", "energy_meV_per_magnetic_atom": 12.0}]}, "structure": {"cell": {"a": 4.761, "b": 28.662, "c": 4.918}, "sites": [["Ba", "2a", 0, 0, 0], ["Ba", "4j", 0, 0.3159, 0.5], ["Co", "4i", 0, 0.1279, 0], ["Sn", "2c", 0.5, 0, 0.5], ["Sn", "4i", 0, 0.2182, 0], ["Sn", "4i", 0, 0.4091, 0], ["Sn", "4j", 0, 0.0884, 0.5]], "relaxed_in": "r²SCAN", "starting_structure": "a calculated one from the Alexandria database"}, "ground_state": {"method": "r²SCAN", "program": "dft", "energy_above_hull_meV_per_atom": 169}, "notes_on_the_results": {"notes": ["By their coarse meshes of k-points, the list's energies can be several meV off.", "Spins are opposed in all of the Co–Co pairs at 4.76 Å and in none at 4.92 Å. The spins form (110) layers 1.2 to 3.5 Å apart, two up and two down.", "This is the lowest state found from 13 collinear starts. The list's distances and energies, per Co, are from rougher runs with fewer k-points, on the structure relaxed from parallel spins. With the two compared states relaxed and with the full k-points, this state lies 30 meV per Co below parallel spins. The list leaves out further states, from +15.1 up."]}}